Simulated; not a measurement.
{"formula": "CrFe2Rh5", "space_group": "Pbam", "property": "orbital make-up of the electronic states", "method": {"name": "r²SCAN, with Löwdin's projections of the states", "program": "our DFT code", "known_error": "In our tests on 61 crystals, our DFT code and VASP agreed within 0.05 eV on a centre and 1 point on a share nine times in ten, but another choice of orbitals often changes a share by 10 to 60% of itself, and typically moves a centre by 0.1 eV, or by 0.3 for an early metal's d and 0.7 for a metal's p."}, "notes": ["Our DFT code projects the states on free atoms' orbitals, made orthogonal by Löwdin's method, and our own script averages over energy, so counts and shares are approximate.", "A shell's centre is the mean energy of the middle 80% of its filled states, over all its element's atoms, and its marks are the means around their 10% and 90% points. Its count includes its share of the bonds, so a formally empty shell has one too.", "Energies are from the Fermi level, and states are counted down to −12 eV, or −17 for Cr 3d. A shell may have gaps between its marks, so its centre is a mean and needn't be a level. Weight in a distant band can pull a mark far out, and the centre too.", "Densities of states are of both spins, and are converged to about 5%, except beside narrow peaks and in dips. Those at the Fermi level are averaged over about 0.1 eV, so beside a steep edge they take in its tail.", "The rest of the states lies in shells that aren't named, such as most elements' outer s, or in no orbital, as between the atoms. Most metals' empty p shells aren't projected on, so their neighbours' counts and shares take in part of that weight.", "The remaining notes are on the crystal's structure and ground state.", "r²SCAN puts the magnetic metals Cr, Fe and Co too low in energy beside many of their compounds, so one that has been made can seem unstable, most of all where that element is among its competing phases.", "r²SCAN can give a metal moments that are too large, or that the real one lacks, and can choose the wrong order."], "values": {"filled_shells": {"Cr 3d": {"electrons_per_atom": 4.9, "centre_eV": -2.26, "lower_mark_eV": -4.6, "upper_mark_eV": -0.5}, "Fe 3d": {"electrons_per_atom": 6.4, "centre_eV": -3.46, "lower_mark_eV": -5.2, "upper_mark_eV": -0.9}, "Rh 4d": {"electrons_per_atom": 8.3, "centre_eV": -2.74, "lower_mark_eV": -5.0, "upper_mark_eV": -0.6}}, "states_at_the_fermi_level_per_eV_per_atom": 0.88, "mean_states_per_eV_per_atom_in_ranges_from_the_fermi_level": {"−1.5 to 0 eV": 1.37, "−0.3 to 0 eV": 1.09, "0 to 0.3 eV": 0.62, "0 to 1.5 eV": 0.84}, "shares_at_the_fermi_level_percent": {"Rh 4d": 65, "Fe 3d": 12, "Cr 3d": 11, "the rest": 12}, "states_at_the_fermi_level_per_eV_per_atom_of_its_element": {"Cr 3d": 0.74, "Fe 3d": 0.44, "Rh 4d": 0.91}}, "structure": {"cell": {"a": 5.3, "b": 10.593, "c": 3.829}, "sites": [["Cr", "2a", 0, 0, 0], ["Fe", "4h", 0.2326, 0.3717, 0.5], ["Rh", "2c", 0, 0.5, 0], ["Rh", "4g", 0.0189, 0.7538, 0], ["Rh", "4h", 0.2317, 0.1207, 0.5]], "relaxed_in": "r²SCAN", "starting_structure": "a calculated one from the Alexandria database"}, "ground_state": {"method": "r²SCAN", "program": "our DFT code", "energy_above_hull_meV_per_atom": 55, "magnetic_order": "ferrimagnetic"}, "notes_on_the_results": {"notes": ["Within 1.5 eV of the Fermi level the density of states, per eV and atom and averaged over about 0.1 eV, is highest (1.79) at −0.55 eV. Within 1.5 eV of the Fermi level it is lowest (0.47) at +0.35 eV."]}, "run_times": {"this_property": ["Our DFT code, r²SCAN single point with density of states (16 atoms, 252 k-points, 1,547-point k-mesh for the density of states, spin-polarised): 1.9 min on 16 vCPUs (AMD EPYC)."]}}